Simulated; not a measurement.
{"formula": "Cs2LiCr(CN)6", "space_group": "P2_1/c", "property": "refractive index and optical absorption", "method": {"name": "r²SCAN by independent particles, moved to HSE06's gap, without excitons, local fields, phonons or spin–orbit coupling", "program": "dft", "known_error": "We have no test on magnets, and in our tests on 54 other crystals with direct gaps over 1.2 eV, it missed the refractive index measured below the gap by 3% on average."}, "notes": ["In a magnet one shift for all transitions is crude, and those within an ion's own shell, which colour many such crystals, are missing.", "HSE06 can open a false gap in a magnetic chalcogenide, pnictide or intermetallic compound of V, Cr, Fe, Co or Ni that is really a metal, or make a real gap far too wide: in one of our tests three times the measured one.", "The onsets share the error of HSE06's gap. In our tests on 44 magnetic insulators of 3d metals, HSE06 missed the measured gap, mostly an edge of absorption, by 0.7 eV on average, and was usually too wide.", "Coordinates of k are in the reciprocal axes of the conventional cell.", "The remaining notes are on the crystal's structure and ground state.", "r²SCAN can choose the wrong magnetic order, or give one to a crystal that really has none."], "caution": "The crystal's structure or ground state is in some doubt; see the notes after the results.", "structure": {"cell": {"a": 7.513, "b": 7.615, "c": 13.043, "beta": 124.81}, "sites": [["Cs", "4e", 0.2409, 0.0333, 0.7496], ["Li", "2a", 0, 0, 0], ["Cr", "2d", 0.5, 0, 0.5], ["C", "4e", 0.2708, 0.1653, 0.4839], ["C", "4e", 0.344, 0.0033, 0.3104], ["C", "4e", 0.3169, 0.7116, -0.0175], ["N", "4e", 0.1412, 0.2402, 0.9751], ["N", "4e", 0.2534, 0.007, 0.2025], ["N", "4e", 0.211, 0.6686, 0.4712]], "relaxed_in": "r²SCAN", "starting_structure": "a measured one from the Crystallography Open Database"}, "values": {"refractive_index_at_long_wavelengths": 1.63, "electronic_permittivity": 2.66, "refractive_index_at_589_nm": 1.65, "birefringence_at_long_wavelengths": 0.005, "birefringence_at_589_nm": 0.006, "abbe_number": 42, "onset_of_direct_absorption_at_1_per_μm_eV": 4.86, "onset_above_band_gap_eV": 0.18, "onset_of_direct_absorption_at_10_per_μm_eV": 5.9, "direct_absorption_at_589_nm_per_μm": 0, "efficiency_of_an_ideal_solar_cell_0.5_μm_thick_by_direct_absorption_percent": 0.0}, "ground_state": {"method": "r²SCAN", "program": "dft", "energy_above_hull_meV_per_atom": 160, "magnetic_order": "antiferromagnetic"}, "notes_on_the_results": {"notes": ["Every transition is moved up by 1.80 eV, which makes the least direct gap 4.78 eV, as in HSE06. The band gap in HSE06 is 4.68 eV, and without phonons nothing is absorbed between the two.", "The transition across r²SCAN's least direct gap, at the zone-boundary point k = (0, 0, 0.5), is forbidden or nearly so: its Kane energy 2|p|²/m is under 0.01 eV. The first transition at that point whose mean Kane energy is 1 eV or more lies 1.82 eV higher.", "The polarisations' onsets lie close together: their spread, from where one reaches 1 per μm to where all do, is 0.01 eV.", "Up to 12 eV, the mean ε₂, smoothed, has 5 peaks, of which the lowest in energy and the most prominent are 1.4 at 6.0 eV, 2.7 at 6.9 eV, 3.1 at 8.1 eV and 4.4 at 9.9 eV.", "The remaining notes are on the crystal's structure and ground state.", "The spins lie 7.5 Å or more apart and hardly couple, so they would be paramagnetic at all but the lowest temperatures.", "Without a U, the gap in r²SCAN of a compound with moments on an open d shell can be several times too narrow."]}, "run_times": {"this_property": ["HSE06 single point with band energies (32 atoms, 12 k-points, bands at 3 k-points, spin-polarised): 9.7 min on 16 vCPUs (Intel Xeon).", "r²SCAN single point with independent-particle optics, 2 runs (32 atoms, 72 k-points, spin-polarised): 1.7 min (1 k-point for the optics, 67 empty bands) and 46 min (129 empty bands) on 16 vCPUs.", "Together these used 15 vCPU-hours."]}}